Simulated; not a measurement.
{"formula": "PbNp2O8", "space_group": "C2/m", "property": "spin–orbit splittings at the band edges", "method": {"name": "r²SCAN with spin–orbit coupling", "program": "dft", "known_error": "In our tests on 11 semiconductors with no atom heavier than tellurium, r²SCAN's split-off energies were typically 5% under the measured ones (in Carrier and Wei, arXiv:cond-mat/0403409), while its gaps are usually too narrow, and its spin splittings have had only one test against measurement (Sakano et al., arXiv:1205.3005)."}, "notes": ["The bands, and so the gap, were made self-consistent with spin–orbit coupling, with no atom moved.", "The crystal has an inversion, which with time reversal keeps every level twofold, so no band's spins are split.", "Coordinates of k are in the reciprocal axes of the conventional cell.", "The remaining notes are on the crystal's structure and ground state.", "The ground state's two gaps alone don't show whether spin–orbit coupling has inverted the bands.", "Where empty 5f levels set the gap, that in r²SCAN can be far narrower than a hybrid functional's, and we haven't tested it against measurement.", "With spin–orbit coupling a gap in r²SCAN is usually too narrow, unless the bands are inverted, so it needn't be nearer the real one than the gap without."], "values": {"r²SCAN_gap_without_the_coupling_eV": 0.95, "r²SCAN_gap_with_the_coupling_eV": 0.61, "valence_top_at": "zone-boundary point k = (1, 0, 0)", "conduction_bottom_at": "Γ", "valence_spin_splitting_meV": 0, "valence_spin_splitting_coefficient_α_eV_Å": 0, "conduction_spin_splitting_meV": 0, "conduction_spin_splitting_coefficient_α_eV_Å": 0}, "structure": {"cell": {"a": 9.296, "b": 6.791, "c": 5.735, "beta": 102.6}, "sites": [["Pb", "2a", 0, 0, 0], ["Np", "4i", 0.2972, 0, 0.5407], ["O", "4i", 0.2077, 0, 0.7899], ["O", "4i", 0.3948, 0, 0.3007], ["O", "8j", 0.1375, 0.2034, 0.3429]], "relaxed_in": "r²SCAN", "starting_structure": "a calculated one from the Alexandria database"}, "ground_state": {"method": "r²SCAN", "program": "dft", "energy_above_hull_meV_per_atom": 125, "magnetic_order": "none"}, "notes_on_the_results": {"notes": ["Without the coupling, the conduction edge at the zone-boundary point k = (1, 0, −0.5) has three levels within 327 meV. With it, the second pair of levels there lies 333 meV higher than the first, and the third 549 meV higher. The closest fit to one threefold level has a split-off energy of 379 meV. That doesn't count as a value, since they may be unrelated f levels of Np.", "Without the coupling, the valence edge isn't a threefold level that lies clear of the other bands, so it gets no split-off energy."]}, "run_times": {"this_property": ["r²SCAN+SOC single point with band energies (11 atoms, 80 k-points, with a search for the band edges over many further k-points): 3.6 min on 16 vCPUs (Intel Xeon)."]}}